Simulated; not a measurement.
{"material": "monolayer SnO on Y(0001)", "family": "contacts to monolayer semiconductors", "design": {"channel": "SnO", "contact": "Y", "face": null}, "system": "monolayer SnO on Y(0001)", "channel": "SnO", "contact": "Y", "contact_structure": "hcp", "contact_face": "(0001)", "method": "One unstrained sheet on a slab of the contact, relaxed in r²SCAN+rVV10 by our DFT code, with 0.1 eV of Gaussian smearing, from a structure that the learned potential PET-MAD had chosen and relaxed. The free sheet's HSE06 band edges, with spin–orbit shifts from r²SCAN in VASP, are placed by the electrostatic potential at the sheet's innermost atoms. The values are the cells' weighted mean.", "check_against_measurements": {"summary": "Against published spectra of 18 monolayers on clean conductors (such as those of Bruix et al.), hole barriers were 0.20 eV off (root mean square, and 0.64 at worst), and the change from one channel to another 0.13 eV off, while three monolayer transistors' electron barriers (Xing et al. and Liu et al.) were 0.16 to 0.63 eV under the calculated ones. The change from one contact to another is much less sure: in those spectra it was 0.23 eV off, no better than predicting no change (0.20), and in devices, mostly of thicker flakes that were calculated as one sheet, it was 0.34 eV off against 0.42, a gain that rests on one laboratory's series, with only 5 of 14 large calculated changes measured at half their size or more. One more measured contact gave no result, as its relaxation didn't settle. A later comparison, with one spectrum each of MoSSe, WSSe, PtTe₂, phosphorene, arsenene and PbI₂ (such as that of Sakano et al.), was worse: their hole barriers were 0.38 eV off (0.73 for phosphorene), and a change of channel 0.41 eV, against 0.73 for predicting none. Beyond those, only the dichalcogenides of Mo and W, PtSe₂, InSe and GaSe were compared. The other properties, the metallic compounds and most of the other contacts weren't.", "properties": {"electron barrier": {"bar": "missed, with an error of 0.23 eV in a change of contact in spectra, against 0.20 for predicting no change, though it met the bar in devices and, over all the spectra, for a change of channel", "least_change_taken_as_resolved": "0.45 eV"}, "hole barrier": {"bar": "missed, with an error of 0.23 eV in a change of contact in spectra, against 0.20 for predicting no change, though it met the bar in devices and, over all the spectra, for a change of channel", "least_change_taken_as_resolved": "0.45 eV"}}, "failed": {"a barrier's change between two contacts, against spectra": "an error in a change of 0.23 eV, against a bar of 0.40 and 0.20 for predicting no change, though it beat that against devices"}}, "limits": "This is an ideal, clean and static contact to an undoped sheet, unlike a metal that is evaporated straight onto one. The free sheet's edges are moved rigidly, which leaves out the contact's screening of the gap and the mixing of their states. Barriers read from transistors can be far lower. Only pure Fe, Co and Ni have spin, and no charge density wave is looked for, though a contact's free top layer can relax into one. The sheet can shift one thin slab's work function by up to about 0.3 eV.", "caution": "Some of these results are doubtful; see the notes after them.", "definitions": "The electron barrier is the sheet's conduction edge less the Fermi level, and the hole barrier the Fermi level less its valence edge. The spacing is between the two facing planes of atoms. The work of separation parts the two without letting either relax.", "free_sheet": {"structure": "litharge type", "lattice_A": [3.755, 3.755], "ionisation_energy_eV": 6.131, "electron_affinity_eV": 2.143}, "values": {"electron_barrier_eV": 1.536, "hole_barrier_eV": 2.452, "work_function_of_slab_underside_eV": 3.313, "vacuum_level_change_on_adding_sheet_eV": 0.447, "rigid_work_of_separation_J_per_m2": 1.221, "spacing_between_outer_planes_A": 2.783}, "cells": [{"contact_thickness": "4 planes", "contact_strains": [0.0235, -0.0151], "area_A2": 70.5, "weight": 0.5, "values": {"electron_barrier_eV": 1.535, "hole_barrier_eV": 2.453, "work_function_of_slab_underside_eV": 3.316, "vacuum_level_change_on_adding_sheet_eV": 0.444, "rigid_work_of_separation_J_per_m2": 1.212, "spacing_between_outer_planes_A": 2.781}, "largest_force_eV_per_A": 0.017, "structure_from_learned_potential": {"cell_A": [[3.755, 0.0, 0.0], [0.0, 18.774, 0.0], [0.0, 0.0, 27.522]], "symbols": ["Sn", "Sn", "O", "O", "Sn", "Sn", "O", "O", "Sn", "Sn", "O", "O", "Sn", "Sn", "O", "O", "Sn", "Sn", "O", "O", "Y", "Y", "Y", "Y", "Y", "Y", "Y", "Y", "Y", "Y", "Y", "Y", "Y", "Y", "Y", "Y", "Y", "Y", "Y", "Y", "Y", "Y", "Y", "Y"], "positions_A": [[3.652, 18.264, 20.465], [5.532, 20.037, 18.017], [3.652, 20.075, 19.157], [5.531, 18.233, 19.279], [3.654, 21.942, 20.323], [5.529, 23.853, 18.03], [3.649, 23.818, 19.167], [5.531, 21.95, 19.132], [3.651, 25.63, 20.479], [5.522, 27.568, 18.223], [3.654, 27.557, 19.427], [5.529, 25.656, 19.293], [3.657, 29.488, 20.522], [5.548, 31.327, 18.129], [3.659, 31.33, 19.224], [5.534, 29.479, 19.365], [3.658, 33.174, 20.516], [5.525, 35.091, 18.218], [3.655, 35.103, 19.421], [5.535, 33.184, 19.357], [1.873, 15.66, 15.244], [-0.017, 12.556, 15.387], [1.871, 9.46, 15.241], [0.003, 6.306, 15.42], [1.889, 3.176, 15.347], [0.001, 0.028, 15.434], [1.877, 13.559, 12.601], [0.0, 10.43, 12.601], [1.877, 7.301, 12.601], [0.0, 4.172, 12.601], [1.877, 1.043, 12.601], [0.0, 16.688, 12.601], [1.877, 15.645, 9.725], [0.0, 12.516, 9.725], [1.877, 9.387, 9.725], [0.0, 6.258, 9.725], [1.877, 3.129, 9.725], [0.0, 0.0, 9.725], [1.877, 13.559, 7.0], [0.0, 10.43, 7.0], [1.877, 7.301, 7.0], [0.0, 4.172, 7.0], [1.877, 1.043, 7.0], [0.0, 16.688, 7.0]]}, "structure_after_dft": {"cell_A": [[3.755, 0.0, 0.0], [0.0, 18.774, 0.0], [0.0, 0.0, 27.522]], "symbols": ["Sn", "Sn", "O", "O", "Sn", "Sn", "O", "O", "Sn", "Sn", "O", "O", "Sn", "Sn", "O", "O", "Sn", "Sn", "O", "O", "Y", "Y", "Y", "Y", "Y", "Y", "Y", "Y", "Y", "Y", "Y", "Y", "Y", "Y", "Y", "Y", "Y", "Y", "Y", "Y", "Y", "Y", "Y", "Y"], "positions_A": [[3.651, 18.263, 20.545], [5.536, 20.073, 18.09], [3.652, 20.078, 19.266], [5.527, 18.248, 19.36], [3.655, 21.956, 20.418], [5.534, 23.834, 18.091], [3.654, 23.836, 19.248], [5.535, 21.959, 19.227], [3.653, 25.654, 20.529], [5.52, 27.559, 18.23], [3.654, 27.555, 19.445], [5.529, 25.664, 19.342], [3.657, 29.509, 20.489], [5.546, 31.356, 18.07], [3.66, 31.346, 19.189], [5.535, 29.472, 19.335], [3.656, 33.175, 20.506], [5.517, 35.128, 18.251], [3.652, 35.129, 19.46], [5.534, 33.214, 19.355], [1.877, 15.61, 15.307], [-0.018, 12.593, 15.361], [1.877, 9.57, 15.292], [0.004, 6.354, 15.43], [1.877, 3.191, 15.362], [0.019, 0.06, 15.438], [1.877, 13.559, 12.575], [0.0, 10.43, 12.575], [1.877, 7.301, 12.575], [0.0, 4.172, 12.575], [1.877, 1.043, 12.575], [0.0, 16.688, 12.575], [1.877, 15.645, 9.714], [0.0, 12.516, 9.714], [1.877, 9.387, 9.714], [0.0, 6.258, 9.714], [1.877, 3.129, 9.714], [0.0, 0.0, 9.714], [1.877, 13.559, 6.917], [0.0, 10.43, 6.917], [1.877, 7.301, 6.917], [0.0, 4.172, 6.917], [1.877, 1.043, 6.917], [0.0, 16.688, 6.917]]}}, {"contact_thickness": "5 planes", "contact_strains": [0.0235, -0.0151], "area_A2": 70.5, "weight": 0.5, "values": {"electron_barrier_eV": 1.537, "hole_barrier_eV": 2.451, "work_function_of_slab_underside_eV": 3.31, "vacuum_level_change_on_adding_sheet_eV": 0.451, "rigid_work_of_separation_J_per_m2": 1.23, "spacing_between_outer_planes_A": 2.785}, "largest_force_eV_per_A": 0.017, "structure_from_learned_potential": {"cell_A": [[3.755, 0.0, 0.0], [0.0, 18.774, 0.0], [0.0, 0.0, 30.37]], "symbols": ["Sn", "Sn", "O", "O", "Sn", "Sn", "O", "O", "Sn", "Sn", "O", "O", "Sn", "Sn", "O", "O", "Sn", "Sn", "O", "O", "Y", "Y", "Y", "Y", "Y", "Y", "Y", "Y", "Y", "Y", "Y", "Y", "Y", "Y", "Y", "Y", "Y", "Y", "Y", "Y", "Y", "Y", "Y", "Y", "Y", "Y", "Y", "Y", "Y", "Y"], "positions_A": [[3.667, 0.602, 23.323], [5.538, 2.542, 21.071], [3.668, 2.531, 22.274], [5.544, 0.627, 22.136], [3.671, 4.463, 23.37], [5.56, 6.299, 20.975], [3.673, 6.302, 22.068], [5.548, 4.454, 22.213], [3.674, 8.143, 23.364], [5.543, 10.06, 21.068], [3.671, 10.072, 22.27], [5.55, 8.153, 22.206], [3.669, 12.009, 23.312], [5.547, 13.784, 20.863], [3.668, 13.821, 22.004], [5.547, 11.979, 22.125], [3.669, 15.688, 23.172], [5.545, 17.596, 20.877], [3.666, 17.562, 22.012], [5.547, 15.696, 21.982], [1.896, 15.692, 18.193], [0.003, 12.545, 18.286], [1.87, 9.402, 18.092], [-0.016, 6.297, 18.233], [1.871, 3.201, 18.087], [0.001, 0.046, 18.272], [1.877, 13.559, 15.448], [0.0, 10.43, 15.448], [1.877, 7.301, 15.448], [0.0, 4.172, 15.448], [1.877, 1.043, 15.448], [0.0, 16.688, 15.448], [1.877, 15.645, 12.575], [0.0, 12.516, 12.575], [1.877, 9.387, 12.575], [0.0, 6.258, 12.575], [1.877, 3.129, 12.575], [0.0, 0.0, 12.575], [1.877, 13.559, 9.725], [0.0, 10.43, 9.725], [1.877, 7.301, 9.725], [0.0, 4.172, 9.725], [1.877, 1.043, 9.725], [0.0, 16.688, 9.725], [1.877, 15.645, 7.0], [0.0, 12.516, 7.0], [1.877, 9.387, 7.0], [0.0, 6.258, 7.0], [1.877, 3.129, 7.0], [0.0, 0.0, 7.0]]}, "structure_after_dft": {"cell_A": [[3.755, 0.0, 0.0], [0.0, 18.774, 0.0], [0.0, 0.0, 30.37]], "symbols": ["Sn", "Sn", "O", "O", "Sn", "Sn", "O", "O", "Sn", "Sn", "O", "O", "Sn", "Sn", "O", "O", "Sn", "Sn", "O", "O", "Y", "Y", "Y", "Y", "Y", "Y", "Y", "Y", "Y", "Y", "Y", "Y", "Y", "Y", "Y", "Y", "Y", "Y", "Y", "Y", "Y", "Y", "Y", "Y", "Y", "Y", "Y", "Y", "Y", "Y"], "positions_A": [[3.668, 0.62, 23.37], [5.537, 2.525, 21.071], [3.669, 2.521, 22.285], [5.545, 0.63, 22.183], [3.672, 4.476, 23.329], [5.56, 6.326, 20.91], [3.674, 6.313, 22.031], [5.55, 4.438, 22.175], [3.671, 8.143, 23.344], [5.536, 10.094, 21.086], [3.668, 10.095, 22.294], [5.549, 8.181, 22.194], [3.668, 12.002, 23.381], [5.55, 13.816, 20.931], [3.668, 13.819, 22.108], [5.544, 11.988, 22.196], [3.671, 15.696, 23.263], [5.55, 17.571, 20.934], [3.669, 17.575, 22.089], [5.55, 15.699, 22.074], [1.876, 15.694, 18.199], [0.013, 12.568, 18.273], [1.877, 9.342, 18.144], [-0.014, 6.319, 18.2], [1.879, 3.286, 18.126], [0.004, 0.077, 18.267], [1.877, 13.559, 15.423], [0.0, 10.43, 15.423], [1.877, 7.301, 15.423], [0.0, 4.172, 15.423], [1.877, 1.043, 15.423], [0.0, 16.688, 15.423], [1.877, 15.645, 12.579], [0.0, 12.516, 12.579], [1.877, 9.387, 12.579], [0.0, 6.258, 12.579], [1.877, 3.129, 12.579], [0.0, 0.0, 12.579], [1.877, 13.559, 9.718], [0.0, 10.43, 9.718], [1.877, 7.301, 9.718], [0.0, 4.172, 9.718], [1.877, 1.043, 9.718], [0.0, 16.688, 9.718], [1.877, 15.645, 6.944], [0.0, 12.516, 6.944], [1.877, 9.387, 6.944], [0.0, 6.258, 6.944], [1.877, 3.129, 6.944], [0.0, 0.0, 6.944]]}}], "notes_on_the_results": {"notes": ["the sheet is chemically bound, by over 1 J/m², so mixed states may lie in its gap, and the barriers only say where the free sheet's edges would lie"]}, "run_times": ["starting structure from the learned potential PET-MAD, 2 runs (44 to 50 atoms): 31 to 33 s each on 16 vCPUs (AMD EPYC).", "r²SCAN+rVV10 relaxation in our DFT code, 2 runs (44 to 50 atoms): 228 to 281 s each on 16 vCPUs (AMD EPYC).", "r²SCAN+rVV10 single point in our DFT code, 2 runs (44 to 50 atoms): 109 to 140 s each on 16 vCPUs (AMD EPYC).", "r²SCAN+rVV10 single points on the whole and its two parts in our DFT code (44 atoms): 104 s on 16 vCPUs (AMD EPYC).", "r²SCAN+rVV10 single points on the whole and its two parts in our DFT code (50 atoms): 169 s on 16 vCPUs (AMD EPYC)."]}